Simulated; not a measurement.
{"formula": "Pm2TbYN4", "space_group": "P2/m", "property": "effective masses", "method": {"name": "r²SCAN without spin–orbit coupling or phonons, as the bare bands' conductivity masses, averaged over each edge's carriers at 300 K", "program": "Our DFT code and BoltzTraP2 26.3.1"}, "notes": ["A carrier's mass is the harmonic mean over directions.", "The distance to the next band is the least at one k-point, among the states within 0.1 eV of the edge.", "Real 4f levels, which are left out, can lie within the gap, and then take the place of a band edge.", "Coordinates of k are in the reciprocal axes of the conventional cell.", "The remaining notes are on the crystal's structure and ground state.", "Pm and Tb are calculated as trivalent, with their 4f electrons held in the core, so those moments and levels are left out. Their PAW files are pslibrary's, regenerated with an added f projector that was set by agreement with VASP."], "caution": "Some of these results are doubtful; see the notes after them.", "values": {"electron_mass_mₑ": 0.17, "electron_density_of_states_mass_mₑ": 0.48, "effective_density_of_conduction_states_at_300_K_per_cm3": 8.3e+18, "conduction_bottom_at": "zone-boundary point k = (0.5, 0.5, −0.5)", "distance_to_the_next_conduction_band_eV": 0.0, "hole_mass_mₑ": 0.5, "hole_masses_by_direction_mₑ": {"along b": 0.49, "at 17° from the normal to the bc plane": 0.5, "at 17° from c": 0.52}, "hole_density_of_states_mass_mₑ": 1.0, "effective_density_of_valence_states_at_300_K_per_cm3": 2.5e+19, "valence_top_at": "Γ", "distance_to_the_next_valence_band_eV": 0.0}, "structure": {"cell": {"a": 6.132, "b": 3.541, "c": 6.137, "beta": 109.45}, "sites": [["Pm", "1a", 0, 0, 0], ["Pm", "1e", 0.5, 0.5, 0], ["Tb", "1f", 0, 0.5, 0.5], ["Y", "1g", 0.5, 0, 0.5], ["N", "2m", 0.2478, 0, 0.7421], ["N", "2n", 0.2532, 0.5, 0.2582]], "relaxed_in": "r²SCAN", "starting_structure": "a calculated one from the Alexandria database"}, "ground_state": {"method": "r²SCAN", "program": "our DFT code", "energy_above_hull_meV_per_atom": 13, "magnetic_order_without_4f_moments": "none"}, "notes_on_the_results": {"notes": ["The conduction band comes within 0.02 eV of its bottom at Γ too.", "Two bands meet at the conduction bottom, to within 5 meV.", "The gap of these bands, 0.26 eV, is well under HSE06's, 0.73, so a light band's mass is probably too light.", "The remaining notes are on the crystal's structure and ground state.", "In r²SCAN, a gap as narrow as this crystal's is often half the real one, or less."], "on_the_method": {"known_error": "These bands' gap is far from HSE06's, which our tests don't cover, and a light band's mass can then be off by a factor of two or more."}}, "run_times": {"this_property": ["Our DFT code, r²SCAN single point with band energies (8 atoms, 168 k-points, bands at 113 k-points): 29 s on 4 vCPUs (Intel Xeon).", "Our DFT code, r²SCAN single point with band energies, 4 runs (8 atoms, 168 k-points): from 8 s (bands at 320 k-points) to 13 s (bands at 265 k-points) on 16 vCPUs (Intel Xeon), summing to 42 s.", "BoltzTraP2, band interpolation and Boltzmann transport (8 atoms, 7 bands, 640 irreducible k-points): 12 s on 4 vCPUs (AMD EPYC).", "Together these used 14 vCPU-minutes."]}}